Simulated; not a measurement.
{"formula": "Nb2Al", "space_group": "P4_2/mnm", "property": "core-level shift in X-ray photoemission", "of": {"line": "Nb 3d", "reference": "niobium, in space group 229"}, "method": {"name": "r²SCAN without spin–orbit coupling, with a core electron lifted to the Fermi level on one atom in a supercell of 60 atoms, and the valence electrons relaxed (ΔSCF). Our own script subtracts the reference crystal's result", "program": "VASP 6.6.1", "known_error": "In our tests on 43 lines of metals it missed the measured shifts by 0.3 eV on average, and Pd's and Pt's in intermetallics were about 0.6 too high."}, "notes": ["The sites of Nb are numbered as the structure lists them, and a value without a site is the mean over its atoms.", "A positive shift is a higher binding energy than the reference's. The initial-state part is from the level's depth in the ground state, and the screening part is positive where the hole is screened less well than in the reference. Satellites, vibrations and surfaces are left out.", "The level's depth is from the crystal's own cell, and the screening part from two runs of the supercell with the same settings, with the hole and without. There the hole's atom is a species of its own, and the others may have softer PAW files.", "The reference was calculated at its measured structure."], "values": {"binding_energy_from_the_fermi_level_eV": 202.63, "binding_energy_shift_eV": 0.33, "initial_state_part_eV": 0.33, "screening_part_eV": 0.0, "binding_energy_from_the_fermi_level_by_site_eV": {"Nb1": 202.88, "Nb2": 202.48, "Nb3": 202.64}, "binding_energy_shift_by_site_eV": {"Nb1": 0.58, "Nb2": 0.18, "Nb3": 0.34}, "initial_state_part_by_site_eV": {"Nb1": 0.67, "Nb2": 0.17, "Nb3": 0.32}, "screening_part_by_site_eV": {"Nb1": -0.09, "Nb2": 0.02, "Nb3": 0.02}, "counted_from": "the Fermi level", "reference_counted_from": "the Fermi level"}, "structure": {"cell": {"a": 9.968, "c": 5.16}, "sites": [["Nb", "4f", 0.3961, 0.3961, 0], ["Nb", "8i", 0.1273, 0.465, 0], ["Nb", "8j", 0.1814, 0.1814, 0.2528], ["Al", "2a", 0, 0, 0], ["Al", "8i", 0.0669, 0.739, 0]], "relaxed_in": "r²SCAN", "starting_structure": "a calculated one from the Materials Project"}, "ground_state": {"method": "r²SCAN", "program": "our DFT code", "energy_above_hull_meV_per_atom": 0, "magnetic_order": "none"}, "run_times": {"this_property": ["VASP, r²SCAN ground state with its core levels, 2 runs: 19 s (1 atom, 23×23×23 k-mesh) and 9.5 min (30 atoms, 180 k-points) on 16 vCPUs (AMD EPYC).", "VASP, r²SCAN ΔSCF core-level binding energy from a ground state and a core-hole run, 4 runs: from 7.2 min (27 atoms, 4×4×4 k-mesh) to 27 min (60 atoms, 3×3×3 k-mesh) on 16 vCPUs (AMD EPYC), summing to 67 min.", "Together these used 21 vCPU-hours.", "Its runs, timed or not, include those on its reference."]}}